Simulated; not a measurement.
{"formula": "SrLaNiTaO6", "space_group": "Cm", "property": "relaxed structure and formation energy", "method": {"name": "r²SCAN+U (U = 2.4 eV on Ni)", "program": "dft", "known_error": "On oxides and halides with a U in our tests, it missed measured formation enthalpies by 0.03 eV per atom and volumes by 1% on average. Its competing phases and elements may have used any of our builds. Put on one zero, their energies agreed within 0.13 meV per atom in nine of ten, but about one magnetic run in fifty ended in another state."}, "notes": ["A learned potential took the relaxation's first steps, and DFT finished it. No distortion of lower symmetry was looked for, except any that an order of spins or orbitals brings, so the crystal may be unstable against one.", "The values with spin–orbit coupling rest on a further run, with no atom moved and the spins started along c. All the others leave it out.", "The hull is built from a list of measured and predicted phases of these elements, in the same method. Most of those were relaxed by a learned potential and then loosely by DFT, which in a few left the potential's cell as it was.", "The energies of the metals with a U, and of O₂, F₂ and Cl₂, each have a shift that is fitted to measured formation enthalpies.", "A label such as Sr1 counts that element's sites, in the structure's order.", "The relaxed crystal is itself among the listed phases, one from the Materials Project.", "In our tests on oxides of divalent Mn or Ni, the gap in r²SCAN with a U was mostly too narrow, by up to 1.8 eV.", "r²SCAN+U can choose the wrong magnetic order, or give one to a crystal that really has none."], "caution": "Some of these results are doubtful; see the notes after them.", "values": {"formation_energy_eV_per_atom": -3.09, "energy_above_hull_meV_per_atom": 16, "band_gap_eV": 2.98, "gap_is_direct": false, "least_direct_gap_eV": 3.07, "density_g_per_cm3": 7.4, "volume_Å3_per_atom": 12.61, "magnetic_order": "ferrimagnetic", "kind_of_order_is_decided_in_this_method": true, "net_moment_μB_per_formula_unit": 0.4, "formation_energy_with_spin_orbit_eV_per_atom": -3.089, "band_gap_with_spin_orbit_eV": 2.89, "dimensions_of_bonding": 3, "is_polar": true, "nearest_neighbours_Å": {"Ta–O": 1.92, "Ni–O": 2.0, "La–O": 2.27, "Sr–O": 2.41}, "neighbours": {"Sr1 and Sr4": "11 O at 2.41 to 3.05 Å [1 more O at 3.30 to 3.36 Å]", "Sr2": "12 O at 2.51 to 3.21 Å [distorted SrO₁₂ cuboctahedron]", "Sr3 and Sr5": "12 O at 2.46 to 3.24 Å [distorted SrO₁₂ cuboctahedron]", "La1": "11 O at 2.42 to 3.05 Å [1 more O at 3.32 Å]", "La2": "12 O at 2.45 to 3.17 Å [distorted LaO₁₂ cuboctahedron]", "La3": "11 O at 2.33 to 3.11 Å [1 more O at 3.28 Å]", "La4": "11 O (1 at 2.27 and 10 at 2.55 to 3.07 Å) [1 more O at 3.31 Å]", "La5": "10 O (5 at 2.39 to 2.57 and 5 at 2.89 to 3.12 Å) [2 more O at 3.36 Å]", "Ni1, Ni3, Ni4 and Ni5": "6 O at 2.00 to 2.12 Å [NiO₆ octahedron, angles 85 to 94°]", "Ni2": "6 O at 2.01 to 2.11 Å [NiO₆ octahedron, angles 86 to 93°]", "Ta1, Ta2, Ta3, Ta4 and Ta5": "6 O at 1.92 to 2.09 Å [TaO₆ octahedron, angles 84 to 96°]", "O1": "1 Ta at 1.93 Å, 1 Ni at 2.10 Å (Ta–O–Ni 155°) and 3 Sr (1 at 2.51 and 2 at 2.86 Å)", "O2 and O8": "1 Ta at 1.97 to 2.00 Å, 1 Ni at 2.08 to 2.12 Å (Ta–O–Ni 152 to 158°), 1 La at 2.42 to 2.57 Å and 2 Sr at 2.83 to 2.86 Å", "O3 and O7": "1 Ta at 1.93 to 1.99 Å, 1 Ni at 2.06 to 2.09 Å (Ta–O–Ni 157°), 1 Sr at 2.42 to 2.46 Å and 2 La at 2.83 to 2.90 Å", "O4": "1 Ta at 2.02 Å, 1 Ni at 2.11 Å and 3 La (1 at 2.33 and 2 at 2.83 Å)", "O5": "2 Ta at 2.04 and 2.05 Å (155° apart), 1 La at 2.54 Å and 2 Sr at 2.82 Å", "O6": "2 Ta at 1.98 and 2.05 Å (156° apart) and 3 Sr (1 at 2.52 and 2 at 2.85 Å)", "O9": "2 Ni at 2.03 and 2.05 Å (153° apart) and 3 La (1 at 2.27 and 2 at 2.84 Å)", "O10": "2 Ni at 2.00 and 2.01 Å (163° apart), 1 Sr at 2.41 Å and 3 La (2 at 2.84 and 1 at 2.89 Å)", "O11": "1 Ta at 1.93 Å, 1 Ni at 2.06 Å (Ta–O–Ni 165°) and 4 Sr (2 at 2.63 to 2.64 and 2 at 2.96 to 3.04 Å)", "O12": "2 Ta at 2.00 and 2.09 Å (160° apart) and 4 Sr (2 at 2.67 to 2.68 and 2 at 3.14 to 3.16 Å)", "O13 and O14": "1 Ta at 1.92 to 1.96 Å, 1 Ni at 2.07 to 2.09 Å (Ta–O–Ni 165 to 166°), 3 Sr (2 at 2.57 to 2.61 and 1 at 2.95 to 3.05 Å) and 1 La at 2.94 to 3.05 Å", "O15": "1 Ta at 2.00 Å, 1 Ni at 2.04 Å (Ta–O–Ni 157°), 3 La (1 at 2.53, 1 at 2.55 and 1 at 3.12 Å) and 1 Sr at 3.13 Å", "O16": "1 Ta at 1.96 Å, 1 Ni at 2.06 Å (Ta–O–Ni 155°), 2 La at 2.56 and 2.64 Å and 1 Sr at 3.15 Å", "O17": "1 Ta at 1.99 Å, 1 Ni at 2.10 Å (Ta–O–Ni 161°) and 4 La (2 at 2.52 to 2.58 and 2 at 3.07 to 3.11 Å)", "O18": "2 Ni at 2.01 and 2.05 Å (162° apart) and 4 La (2 at 2.39 to 2.45 and 2 at 2.96 to 2.99 Å)", "O19 and O20": "1 Ta at 1.93 to 1.97 Å, 1 Ni at 2.08 to 2.09 Å (Ta–O–Ni 160 to 163°), 2 Sr (1 at 2.53 to 2.61 and 1 at 3.01 to 3.03 Å) and 2 La (1 at 2.58 to 2.59 and 1 at 3.04 to 3.17 Å)"}, "shortest_distances_of_other_pairs_Å": {"La–Ni": 3.18, "Sr–Ta": 3.33, "Sr–Ni": 3.34, "La–Ta": 3.42, "La–La": 3.71, "Sr–Sr": 3.82, "Sr–La": 3.92, "Ni–Ta": 3.92, "Ta–Ta": 3.95, "Ni–Ni": 3.97}, "lowest_mixture_of_other_formulas": [{"formula": "Sr3NiTa2O9", "space_group": "P-3m1", "share_of_atoms": 0.5, "formation_energy_eV_per_atom": -3.141, "structure_is_from": "OQMD"}, {"formula": "La3TaO7", "space_group": "Cmcm", "share_of_atoms": 0.367, "formation_energy_eV_per_atom": -3.741, "structure_is_from": "the Materials Project"}, {"formula": "NiO", "space_group": "Fm-3m", "share_of_atoms": 0.133, "formation_energy_eV_per_atom": -1.234, "structure_is_from": "the Materials Project"}], "energy_above_that_mixture_meV_per_atom": 16}, "structure": {"cell": {"a": 29.413, "b": 5.608, "c": 7.937, "beta": 105.64}, "sites": [["Sr", "2a", 0, 0, 0], ["Sr", "2a", 0.0009, 0, 0.5164], ["Sr", "2a", 0.2017, 0, 0.7101], ["Sr", "2a", 0.605, 0, 0.1015], ["Sr", "2a", 0.608, 0, 0.6232], ["La", "2a", 0.204, 0, 0.206], ["La", "2a", 0.3989, 0, 0.9174], ["La", "2a", 0.4032, 0, 0.4054], ["La", "2a", 0.8074, 0, 0.3055], ["La", "2a", 0.8131, 0, 0.8381], ["Ni", "2a", 0.1029, 0, 0.8593], ["Ni", "2a", 0.3035, 0, 0.0621], ["Ni", "2a", 0.7047, 0, 0.4602], ["Ni", "2a", 0.9046, 0, 0.1617], ["Ni", "2a", 0.9039, 0, 0.6607], ["Ta", "2a", 0.1061, 0, 0.3665], ["Ta", "2a", 0.3016, 0, 0.5631], ["Ta", "2a", 0.5042, 0, 0.2629], ["Ta", "2a", 0.5043, 0, 0.7606], ["Ta", "2a", 0.7044, 0, 0.9601], ["O", "2a", 0.0894, 0, 0.5863], ["O", "2a", 0.1185, 0, 0.1314], ["O", "2a", 0.2886, 0, 0.7891], ["O", "2a", 0.3211, 0, 0.3375], ["O", "2a", 0.4886, 0, 0.9956], ["O", "2a", 0.519, 0, 0.5219], ["O", "2a", 0.6906, 0, 0.1921], ["O", "2a", 0.7223, 0, 0.738], ["O", "2a", 0.8876, 0, 0.3955], ["O", "2a", 0.915, 0, 0.9212], ["O", "4b", 0.0511, 0.2538, 0.84], ["O", "4b", 0.0532, 0.2512, 0.2688], ["O", "4b", 0.1526, 0.2458, 0.4434], ["O", "4b", 0.1565, 0.2514, 0.8816], ["O", "4b", 0.2537, 0.2543, 0.0609], ["O", "4b", 0.2548, 0.2442, 0.4593], ["O", "4b", 0.3514, 0.2441, 0.653], ["O", "4b", 0.3539, 0.2452, 0.0709], ["O", "4b", 0.454, 0.236, 0.6673], ["O", "4b", 0.456, 0.2381, 0.2514]], "relaxed_in": "r²SCAN+U (U = 2.4 eV on Ni)", "before_relaxation": {"source": "a calculated one from the Materials Project", "space_group": "Cm", "cell": {"a": 29.642, "b": 5.666, "c": 8.013, "beta": 105.65}, "sites": [["Sr", "2a", 0, 0, 0], ["Sr", "2a", 0.0012, 0, 0.5158], ["Sr", "2a", 0.1995, 0, 0.7081], ["Sr", "2a", 0.604, 0, 0.1], ["Sr", "2a", 0.6078, 0, 0.6206], ["La", "2a", 0.2038, 0, 0.2044], ["La", "2a", 0.3976, 0, 0.9157], ["La", "2a", 0.4034, 0, 0.407], ["La", "2a", 0.8055, 0, 0.3042], ["La", "2a", 0.812, 0, 0.8354], ["Ni", "2a", 0.1022, 0, 0.8586], ["Ni", "2a", 0.3027, 0, 0.0606], ["Ni", "2a", 0.7044, 0, 0.4575], ["Ni", "2a", 0.9034, 0, 0.1594], ["Ni", "2a", 0.903, 0, 0.6594], ["Ta", "2a", 0.1056, 0, 0.3643], ["Ta", "2a", 0.3009, 0, 0.5619], ["Ta", "2a", 0.5032, 0, 0.262], ["Ta", "2a", 0.5034, 0, 0.7589], ["Ta", "2a", 0.7037, 0, 0.9595], ["O", "2a", 0.0896, 0, 0.5858], ["O", "2a", 0.1183, 0, 0.1305], ["O", "2a", 0.2851, 0, 0.7821], ["O", "2a", 0.3222, 0, 0.3383], ["O", "2a", 0.4875, 0, 0.994], ["O", "2a", 0.5192, 0, 0.5214], ["O", "2a", 0.6893, 0, 0.1896], ["O", "2a", 0.722, 0, 0.7374], ["O", "2a", 0.8846, 0, 0.3916], ["O", "2a", 0.9165, 0, 0.9212], ["O", "4b", 0.0502, 0.2536, 0.8392], ["O", "4b", 0.0524, 0.2508, 0.2683], ["O", "4b", 0.1521, 0.2461, 0.4419], ["O", "4b", 0.1557, 0.2521, 0.8797], ["O", "4b", 0.2529, 0.254, 0.0626], ["O", "4b", 0.2543, 0.2439, 0.4514], ["O", "4b", 0.3503, 0.2437, 0.6567], ["O", "4b", 0.3527, 0.2448, 0.0589], ["O", "4b", 0.4532, 0.2351, 0.6609], ["O", "4b", 0.455, 0.2374, 0.2539]]}}, "notes_on_the_results": {"notes": ["Through its 11 to 12 O, each Sr shares faces with 2 to 6 Sr, 0 to 4 La, 2 to 4 Ni and 3 to 5 Ta, edges with 0 to 2 Sr, 0 to 1 Ni and 0 to 2 Ta, and corners with 6 to 10 Sr and 0 to 5 La. Through its 10 to 12 O, each La shares faces with 0 to 4 Sr, 0 to 4 La, 3 to 5 Ni and 1 to 3 Ta, edges with 0 to 3 La, 0 to 1 Ni and 0 to 2 Ta, and corners with 2 to 5 Sr, 4 to 8 La and 0 to 1 Ni. Through its 6 O, each Ni shares faces with 1 to 6 Sr and 1 to 6 La, edges with 0 to 1 Sr and 0 to 1 La, and corners with 0 to 1 La, 0 to 4 Ni (Ni–O–Ni 153 to 163°) and 2 to 6 Ta. Through its 6 O, each Ta shares faces with 1 to 6 Sr and 1 to 4 La, edges with 0 to 1 Sr and 0 to 3 La, and corners with 2 to 6 Ni and 0 to 4 Ta (Ta–O–Ta 155 to 160°).", "The formation energy is relative to fcc Sr (ferromagnetic in r²SCAN, unlike the real metal; the moments lower that metal by about 8 meV per Sr atom), double hcp La, Ni's fitted energy, bcc Ta and O₂'s fitted energy.", "Learned potentials relaxed some other structures of this formula and put them higher, and DFT didn't calculate them, so one may still be lower. The nearest is in space group F-43m, and is estimated to lie about 35 meV per atom higher.", "Occupations of the d shells' natural orbitals, out of 1 for each spin, with U = 2.4 eV on Ni: Ni1, majority 1.00 × 3, 0.99 × 2 and minority 0.99 × 3, 0.14 × 2; Ni2, majority 1.00, 0.99 × 4 and minority 0.99 × 3, 0.18, 0.14; Ni3, majority 1.00 × 3, 0.99 × 2 and minority 0.99 × 3, 0.14, 0.13; Ni4, majority 1.00, 0.99 × 4 and minority 0.99 × 3, 0.18, 0.14. Other sites are left out.", "The band gap runs from the top of the valence bands at a point near k = (0.17, 0.3, −0.5) in the majority spin to the bottom of the conduction bands at a point near k = (0, 0.33, 0) in the other. The least direct gap within one spin lies at the zone-boundary point k = (1, 0, −0.5). Here k is in the reciprocal axes of the conventional cell."]}, "run_times": {"relaxation_and_ground_state": ["The learned potential PET-OMat, first guess at the structure, which DFT may not use (50 atoms): 10 s on 4 vCPUs (Intel Xeon).", "r²SCAN+U single point, 37 runs: from 22 s (50 atoms, 15 k-points, light settings) to 9.4 min (100 atoms, 10 k-points, spin-polarised, light settings) on 4 vCPUs, summing to 1.8 h.", "r²SCAN+U single point, 11 runs (spin-polarised): from 13 s (50 atoms, 15 k-points, light settings) to 2.7 min (100 atoms, 18 k-points, light settings) on 16 vCPUs, summing to 15 min.", "r²SCAN+U single point, 2 runs (100 atoms, 18 k-points, spin-polarised, light settings): 6 s each on one H100 GPU.", "r²SCAN+U relaxation (50 atoms, 15 k-points, spin-polarised, 7 steps): 77 s on 16 vCPUs (Intel Xeon).", "r²SCAN+U relaxation (50 atoms, 15 k-points, spin-polarised, 5 steps): 2.2 min on 4 vCPUs (Intel Xeon 6975P-C).", "r²SCAN+U relaxation (100 atoms, 12 k-points, spin-polarised, 5 steps): 8 s on one H100 GPU.", "r²SCAN+U single point with band energies, 2 runs (50 atoms, 64 k-points, spin-polarised): 2.8 min (bands at 48 k-points) and 3.0 min (bands at 47 k-points) on 16 vCPUs (AMD EPYC).", "r²SCAN+U single point with band energies (50 atoms, 15 k-points, bands at 17 k-points, spin-polarised): 2.2 min on 16 vCPUs (Intel Xeon).", "r²SCAN+U+SOC single point with band energies (50 atoms, 15 k-points, bands at 17 k-points): 6.3 min on 32 vCPUs (AMD EPYC).", "Together these used 17 vCPU-hours and 21 s of an H100."]}}